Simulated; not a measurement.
{"formula": "In5Te", "space_group": "Cmmm", "property": "electric field gradients and quadrupole couplings", "method": {"name": "r²SCAN", "program": "dft", "known_error": "In our tests on 74 crystals, 83 quadrupole couplings of various elements lay typically 10% from the measured ones, and within 25% four times in five, though small ones can be far off."}, "notes": ["The gradients are for atoms at rest. Vzz is the tensor's principal value of largest size. A coupling is the size of eQVzz/h, for the isotope's tabulated quadrupole moment Q (Stone, IAEA, INDC(NDS)-0833, 2021). A site's number counts its element's sites in the structure's order.", "Spin–orbit coupling is left out, which can move the gradients at and beside In and Te. In our tests it moved some heavy elements' by next to nothing, and Bi's in Bi₂Se₃ by over half."], "caution": "Some of these results are doubtful; see the notes after them.", "values": {"sites": {"In1": {"Vzz_1e21_V_per_m2": -7.71, "asymmetry": 0.84, "Vzz_axis": "along b", "isotope": "115In", "quadrupole_coupling_size_MHz": 144, "highest_NQR_line_MHz": 22.6}, "In2": {"Vzz_1e21_V_per_m2": -9.97, "asymmetry": 0.5, "Vzz_axis": "along a", "isotope": "115In", "quadrupole_coupling_size_MHz": 186, "highest_NQR_line_MHz": 30.4}, "In3": {"Vzz_1e21_V_per_m2": -1.99, "asymmetry": 0.09, "Vzz_axis": "along c", "isotope": "115In", "quadrupole_coupling_size_MHz": 37.2, "highest_NQR_line_MHz": 6.19}, "Te": {"Vzz_1e21_V_per_m2": 13.6, "asymmetry": 0.15}}}, "structure": {"cell": {"a": 4.917, "b": 12.188, "c": 5.677}, "sites": [["In", "2a", 0, 0, 0], ["In", "4i", 0, 0.3265, 0], ["In", "4j", 0, 0.165, 0.5], ["Te", "2c", 0.5, 0, 0.5]], "relaxed_in": "r²SCAN", "starting_structure": "a calculated one from the Alexandria database"}, "ground_state": {"method": "r²SCAN", "program": "dft", "energy_above_hull_meV_per_atom": 136, "magnetic_order": "none"}, "notes_on_the_results": {"notes": ["At In3, a coarser mesh of k-points changes the gradient by 6%.", "By Löwdin's projections, In1's p orbital along the axis of Vzz holds 0.57 electrons, and the two across it 0.49 each on average; In2's p orbital along the axis of Vzz holds 0.62 electrons, and the two across it 0.49 each on average; In3's p orbital along the axis of Vzz holds 0.54 electrons, and the two across it 0.51 each on average. These counts move charge from anions to cations, so they compare only between sites with like neighbours, and to about 0.03 electron. In our tests an imbalance of under 0.2 electron followed the gradient poorly.", "At Te, a coarser mesh of k-points may change the gradient by up to a quarter, or by 0.04 × 10²¹ V/m² where it is small.", "Where the asymmetry is near 1, Vzz's sign and axis say little."]}, "run_times": {"this_property": ["r²SCAN single point with electric field gradients (6 atoms, 2,352 k-points): 17 s on 16 vCPUs (AMD EPYC).", "r²SCAN single point with electric field gradients (6 atoms, 1,120 k-points): 25 s on 4 vCPUs (AMD EPYC).", "r²SCAN single point (6 atoms, 480 k-points): 20 s on 4 vCPUs (AMD EPYC).", "Together these used 7.5 vCPU-minutes."]}}